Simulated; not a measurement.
{"property": "adsorption energy", "adsorbate": "NH2", "adsorbate_name": "amino radical", "adsorbate_formula": "H2N", "surface": "bare Rh(111)", "series": ["Adsorption of NHx on bare Rh(111), changing the number of H", "Adsorption of the radicals CH3, NH2, OH and F on bare Rh(111), changing the element", "Adsorption of NH2 on the close-packed faces of bare metals, changing the metal"], "definition": "The energy of the slab with one adsorbate, less those of the relaxed clean slab and the free adsorbate, so that a negative one means binding. It has no zero-point, thermal or spin–orbit term.", "method": "Plane-wave PAW DFT, with a dipole correction and Gaussian smearing of 0.2 eV, extrapolated to none. r²SCAN+rVV10 relaxed the slabs at a cutoff of 570 eV with a shifted 2×2 mesh, and their energies are single points with a Γ-centred 3×3 mesh. rev-vdW-DF2, vdW-DF2 and RPBE each relaxed the lowest structure and its references again, with no search of its own (so a looser form may be lower in it) and with the slab scaled to its own lattice, at 510 eV (570 for vdW-DF2). The free adsorbate is in a box, at Γ with 0.01 eV of smearing. The DFT code's cutoffs are the middle of a smooth edge, and its single points have its search for lower electronic states. The slab's runs have no spin, though r²SCAN+rVV10 would lower the clean one's free energy at this smearing by 0.10 eV by making it magnetic, which is probably an artefact.", "slab": "The slab was cut from the bulk crystal, with 4 atomic layers. The lowest 2 are held at the bulk's places. Its cell has 64 Rh, and one adsorbate on one side, which is 1.01 per nm².", "search": "The learned potential PET-MAD with D3 and another learned potential proposed poses from 208 starts and 24 further moves. DFT took a few steps in 7 trials, and went on to relax 2. The search was for the whole molecule, and didn't look for its reactions, whose products may lie much lower. Starts were put in contact, so a barrier may lie between the gas and a structure here.", "known_errors": "Against 21 measured energies of atoms, CH₃, CO and NO on late transition metals, most at a higher coverage than ours, r²SCAN+rVV10 failed our check. It missed them by 0.55 eV on average (23% of their mean), always binding too strongly, and changes between like cases by 0.14 eV (38%). The other methods' errors in the energies were 20% in rev-vdW-DF2, 8% in vdW-DF2 and 8% in RPBE. For CO and NO alone r²SCAN+rVV10's error was 51%, and it put CO on another site on 4 of 5 metals where it is measured on top. Against the RPA on its own structures, on Cu, Ru, Mo and TiN, r²SCAN+rVV10 bound molecules more strongly by 0.42 eV on average (44%, in 38 cases), and atoms and radicals by 0.45 eV (12%, in 17). rev-vdW-DF2 did so by 21% and 13%. In 70 random cases, two searches that were at least as thorough as this one differed by over 0.05 eV in five (by up to 1.2 eV, or about 50%), and in a sixth only one of them found a minimum with the molecule whole. So a lower structure is missed in a few per cent or more. In 25 cases, 1.3 to 2 times the area moved the energy by 0.02 eV on average (1%), and 0.19 at most. On ten metallic faces two more held layers moved CO's and O's energies by 0.06 eV on average (2%), and by 0.13 at most.", "adsorption_energy_eV": {"r²SCAN+rVV10": -3.03, "rev-vdW-DF2": -3.08, "vdW-DF2": -2.49, "RPBE": -2.42}, "agreement": "The 4 functionals agree on the sign. They span 0.66 eV, or 22% of r²SCAN+rVV10's value.", "in_r²SCAN+rVV10": {"geometry": {"about": "A bond here is a distance within 0.4 Å of the sum of two covalent radii, or 0.3 Å with H.", "binding": "Its N is bonded to 2 Rh of the surface.", "bonds_to_the_surface": {"adsorbate N (which had bonds to 2 H) to surface Rh": {"ang": [2.05, 2.05], "bond_index_ICOBI": [0.49, 0.49]}}, "height_of_its_lowest_N_over_the_outermost_Rh_ang": 1.66, "its_most_changed_bonds_free_and_adsorbed_ang": {"N–H": [[1.026, 1.016], [1.026, 1.016]]}, "angles_free_and_adsorbed_deg": {"at its bonded N": [[102.8], [108.8]]}, "largest_move_in_the_slab_but_for_H_ang": {"Rh": 0.11}, "shortest_distance_to_its_periodic_images_ang": 9.32}, "parts_of_the_energy_eV": {"straining_the_slab": 0.15, "straining_the_adsorbate": 0.03, "joining_the_two_in_those_shapes": -3.21}, "rVV10's_term_within_the_whole_eV": -0.18, "bader_charges_e": {"net_on_the_adsorbate's_atoms": -0.25, "at_its_closest_bonds_before_and_after": {"adsorbate N (which had bonds to 2 H)": [-0.67, -1.04], "surface Rh": [-0.06, 0.14]}}, "dipole_of_the_free_adsorbate_debye": 1.77, "work_function_clean_and_covered_eV": [5.23, 4.75], "d_band_centre_of_the_clean_site_from_the_fermi_level_eV": {"Rh": -1.91}, "moments_muB": {"free_adsorbate": 1.0, "clean_slab": 0.0, "slab_with_the_adsorbate": 0.0, "of_which_on_the_adsorbate_by_hirshfeld": 0.0}, "vibrations": {"about": "Harmonic and unscaled. The slab is fixed. Modes against the surface are rough, and those under 100 cm⁻¹ aren't listed.", "free_per_cm": [3455, 3361, 1531], "adsorbed_per_cm": [3517, 3420, 1529, 740, 664, 650, 491, 337, 170], "change_of_zero_point_energy_on_adsorption_eV": 0.2}, "structure": {"about": "In Å, from the slab's nearest atom, with z along the outward normal.", "cell_ang": [[10.714, 0.0, 0.0], [-5.357, 9.279, 0.0], [0.0, 0.0, 23.0]], "adsorbate": ["N 1.33 -0.05 1.56", "H 1.33 0.77 2.16", "H 1.33 -0.89 2.14"], "nearest_atoms_of_the_slab": ["Rh 0.00 0.00 0.00", "Rh 2.66 0.00 0.00", "Rh 1.33 -2.39 -0.15", "Rh 1.32 2.37 -0.14", "Rh 4.02 -2.34 -0.11", "Rh -1.36 -2.34 -0.11", "Rh 4.01 2.31 -0.12", "Rh -1.36 2.32 -0.11", "Rh 1.33 0.75 -2.27", "Rh 0.00 -1.55 -2.26"]}}, "as_the_other_functionals_relaxed_it": {"rev-vdW-DF2": {"lattice_longer_by_percent": 0.6, "bond_from_its_N_to_Rh_ang": 2.06}, "vdW-DF2": {"lattice_longer_by_percent": 4.3, "bond_from_its_N_to_Rh_ang": 2.12}, "RPBE": {"lattice_longer_by_percent": 1.7, "bond_from_its_N_to_Rh_ang": 2.08}}, "orbital_levels_from_the_vacuum_eV": {"about": "An empty level within 1.2 eV of the vacuum is left out.", "r²SCAN+rVV10": {"free_adsorbate": {"highest_filled": -7.51, "lowest_empty": -3.56}}}, "runs_below": "They are those on the slab with its adsorbate, and any that ran out of memory. The references' had like inputs, and are left out with their warnings. The first steps were stopped after six on purpose, which the DFT code can call a failure.", "run_times": ["relaxations with a learned potential, and not DFT (67 atoms): 12 s on one shared H100.", "search for poses with the learned potential PET-MAD-S 1.6.0 and D3 (67 atoms): 551 s on 16 vCPUs (AMD EPYC).", "r²SCAN+rVV10 first steps from several poses in the DFT code, 2 runs (67 atoms): 437 to 1,212 s each on 8 vCPUs (AMD EPYC, Intel Xeon).", "r²SCAN+rVV10 relaxation (67 atoms): 101 s on 8 vCPUs (AMD EPYC).", "r²SCAN+rVV10 forces at displaced structures, for vibrations, in the DFT code (67 atoms): 814 s on 8 vCPUs (AMD EPYC).", "r²SCAN+rVV10 single point (67 atoms): 775 s on 8 vCPUs (Intel Xeon).", "rev-vdW-DF2 relaxation (67 atoms): 63 s on 8 vCPUs (AMD EPYC).", "rev-vdW-DF2 single point (67 atoms): 84 s on 8 vCPUs (AMD EPYC).", "vdW-DF2 relaxation (67 atoms): 92 s on 8 vCPUs (AMD EPYC).", "vdW-DF2 single point (67 atoms): 175 s on 8 vCPUs (Intel Xeon).", "RPBE relaxation (67 atoms): 66 s on 8 vCPUs (AMD EPYC).", "RPBE single point (67 atoms): 121 s on 8 vCPUs (Intel Xeon)."]}